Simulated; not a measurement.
{"material": "amorphous Ge₁₂Sn₁₁Te₃₉Se₃₈", "nominal_atomic_percent": {"Ge": 12.0, "Se": 38.0, "Sn": 11.0, "Te": 39.0}, "how_its_cells_were_made": "A learned potential (a NEP) cooled 6 melts of about 100 atoms (starting temperature 1200 K) at 0.7 K/ps, under 0.3 GPa, and another, PET-MAD, annealed them. VASP, in r²SCAN+rVV10 without spin, then relaxed each glass's atoms and volume at 0 K. The melts were cooled under a load, which was chosen to bring six trial glasses near their measured densities. So fast a quench leaves more disorder than a real glass has, and the composition may really crystallise or unmix.", "cells": 6, "density": {"method": "The volume that VASP's r²SCAN+rVV10 gave after the learned potential's quench.", "known_error": "It was about 4% under the measured density in 32 chalcogenide glasses and films.", "g_per_cm3": 5.12}, "thermal_conductivity": {"method": "Calculated by the harmonic theory of Allen and Feldman, in r²SCAN+rVV10 without spin, by our plane-wave PAW DFT code. That relaxed each cell's atoms again at its volume, to 0.003 eV/Å, and found its force constants by perturbation theory, at 300 eV and Γ. They were interpolated to 4×4×4 wavevectors, with the long-ranged forces of the Born charges. Those forces are left out in cells 2, 3, 5 and 6, where the filled and empty levels at that k-point, which may be a defect's, lie within 0.5 eV, and the levels there are smeared by 0.05 eV. A mode's diffusivity sums its couplings to the others by the heat flux, and we gave that sum's delta function a Gaussian's standard deviation of 0.3 to 0.31 meV, which is four spacings of the lower half of the modes. The modes have Bose–Einstein statistics, and the structure is frozen at every temperature. Anharmonicity, the long free paths of sound waves, any electrons' heat and a film's interfaces are left out.", "known_error": "It usually reads low, and it failed its check on changes. For about 35 chalcogenide glasses and films at room temperature, it gave a median of about 0.75 of the measured value, and 0.6 to 1.15 for eight in ten. Most bulk selenides read about 0.7, as did Ge₂Sb₂Te₅, the best-measured film, while one laboratory's films and two Te-rich glasses mostly read high. It followed the changes among bulk Ge–Ga–Se glasses, but among like tellurides it did worse than assuming none. Other temperatures are unchecked, and many such glasses soften or crystallise below 600 K.", "numerical_tests": "In tests on about ten chalcogenide cells, another k-point moved the value at 300 K by up to 4%, and the recommended 500 eV by about 1% at most. Leaving out the Born charges' forces lowered it by 2 to 6%. VASP's force constants, with our own sum, gave 7% more in one cell. Twice the atoms moved GeSe₂'s by −1 ± 3%.", "cautions": ["Some of these results are doubtful; see the notes after them."], "at_300_k_w_per_m_k": 0.135, "its_standard_error_over_the_cells": 0.004, "by_cell_at_300_k_w_per_m_k": {"1": 0.122, "2": 0.148, "3": 0.134, "4": 0.136, "5": 0.143, "6": 0.128}, "thermal_diffusivity_at_300_k_mm2_per_s": 0.111, "by_temperature_w_per_m_k": {"100 K": 0.127, "150 K": 0.132, "200 K": 0.134, "250 K": 0.135, "300 K": 0.135, "400 K": 0.136, "500 K": 0.136, "600 K": 0.136}, "notes_on_the_results": {"cautions": ["In cells 4, 5 and 6, some interpolated modes away from Γ are imaginary, and are left out."]}}, "minimum_thermal_conductivity": {"method": "Cahill and Pohl's formula, for comparison, with the speeds of sound from Voigt's averages of VASP's r²SCAN+rVV10 elastic constants. For those a learned potential proposed how the ions follow a strain.", "known_error": "It reads high. For about 35 chalcogenides, the value at 300 K was a median 1.3 times the measured one, and 1.1 to 2.1 for eight in ten. Such cells' Young's moduli average about 14% under the measured ones, so the speeds are probably a little low.", "longitudinal_and_transverse_speeds_km_per_s": [2.24, 1.19], "at_300_k_w_per_m_k": 0.25, "at_high_temperature_w_per_m_k": 0.25}, "thermodynamics": {"method": "Our harmonic sums over the same r²SCAN+rVV10 modes of our DFT code, at constant volume.", "known_error": "They weren't checked against measurements. They leave out anharmonicity, expansion, the glass transition and the configurational entropy.", "heat_capacity_j_per_g_k": {"100 K": 0.188, "150 K": 0.215, "200 K": 0.227, "250 K": 0.233, "300 K": 0.237, "400 K": 0.24, "500 K": 0.242, "600 K": 0.243}, "vibrational_entropy_at_300_k_j_per_k_and_mole_of_atoms": 45.9, "zero_point_energy_mev_per_atom": 21.9}, "vibrations": {"method": "Our sums over the same harmonic r²SCAN+rVV10 modes and Allen–Feldman diffusivities of our DFT code, with the cells pooled. A participation ratio is 1 where all atoms share a mode's energy equally.", "known_error": "They weren't checked against measurements. In four cells of various glasses, VASP's wavenumbers agreed within about 5 cm⁻¹ (root mean square). So small a cell describes the lowest band poorly, and overstates a localised mode's participation ratio.", "columns": ["per cent of the modes", "their mean diffusivity in mm²/s", "per cent of the conductivity at 300 K", "their mean participation ratio at Γ", "per cent of the infrared intensity at Γ, by the Born charges of cells 1 and 4"], "by_wavenumber_per_cm": {"0 to 20": [3.4, 0.451, 14.2, 0.36, 1.0], "20 to 40": [11.2, 0.266, 27.8, 0.44, 3.1], "40 to 60": [14.0, 0.183, 23.7, 0.46, 4.7], "60 to 80": [13.8, 0.131, 16.8, 0.42, 6.6], "80 to 100": [10.2, 0.086, 8.1, 0.35, 5.2], "100 to 120": [6.7, 0.053, 3.2, 0.25, 5.0], "120 to 140": [5.2, 0.038, 1.8, 0.17, 6.7], "140 to 160": [5.9, 0.029, 1.5, 0.13, 4.9], "160 to 180": [6.6, 0.019, 1.1, 0.11, 7.5], "180 to 200": [5.3, 0.013, 0.6, 0.09, 6.8], "200 to 220": [4.3, 0.009, 0.3, 0.07, 8.9], "220 to 240": [3.5, 0.008, 0.2, 0.06, 10.9], "240 to 260": [2.6, 0.008, 0.2, 0.06, 8.3], "260 to 280": [3.7, 0.01, 0.3, 0.07, 10.5], "280 to 300": [2.7, 0.006, 0.1, 0.06, 7.7], "300 to 320": [0.7, 0.002, 0.0, 0.04, 2.2], "320 to 340": [0.1, 0.0, 0.0, 0.02, 0.0]}}, "run_times": ["r²SCAN+rVV10 relaxation, perturbation theory with a field and Allen–Feldman sums in our DFT code, 2 runs (100 atoms): 2,891 to 2,901 s each on 16 vCPUs (AMD EPYC).", "r²SCAN+rVV10 relaxation, perturbation theory and Allen–Feldman sums in our DFT code, 4 runs (100 atoms): 1,252 to 2,793 s each on 16 vCPUs (AMD EPYC)."]}